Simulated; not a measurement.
{"material": "amorphous Si₂₈Sb₁₄Ge₁₂Se₄₆", "family": "infrared chalcogenide glasses", "design": {"base": "Se", "second": "Sb", "second_percent": 14, "third": "Ge", "third_percent": 12, "fourth": "Si", "fourth_percent": 28}, "nominal_atomic_percent": {"Ge": 12.0, "Sb": 14.0, "Se": 46.0, "Si": 28.0}, "method": "One cell of this glass, which learned potentials quenched from the melt and DFT then relaxed. One cell's values scatter about the glass's. The melts were cooled under a load, which was chosen to bring six trial glasses near their measured densities. So fast a quench leaves more disorder than a real glass has, and the composition may really crystallise or unmix. VASP then calculated the cells in r²SCAN+rVV10 at one k-point, without spin. A cell counts as relaxed if no force is over 0.15 eV/Å. A learned potential proposes how the ions follow a strain or a field, and directions in which it slides are pinned. That can leave one cell's modulus a fifth too high. The moduli are Voigt's averages, an upper bound. Neighbours are counted within 0.4 Å of the sum of their covalent radii but not across four-membered rings, and their means are over the atoms. The mean bond length averages each kind of bond's median. The formation energy is from the elements' crystals and molecules, whose runs had their own cutoff and k-meshes, with no correction. The electrons' responses are plain r²SCAN's. The spectrum is of independent electrons on a finer mesh, with the empty bands raised by HSE06's shift. Tauc's line is fitted where α is 100,000 to 400,000 per cm. The index is at 1550 nm, from that spectrum alone. The index leaves out the defects' absorption, below the Tauc gap or under 0.25 eV in r²SCAN. A nearly gapless cell's index can be a fifth from the others'.", "check_against_measurements": {"summary": "Against measurements on chalcogenide films and glasses, this method's mean error, and its root-mean-square error in a change, were: density 3% low and 4% (32 cases, and 1 with no value); Young's modulus 14% low and 20% (32 cases); index 7% high and 11% (18 cases); dielectric constant κ 4% high and 24% (8 cases, and 2 with no value); Tauc gap 22% low and 29% (27 cases). Over amorphous materials of all sorts, they were 1% high and 2% for 50 bond lengths, and 1% high and 13% for 53 coordination numbers. Between like materials the Tauc gap did no better than predicting no change. There were too few cases to judge dielectric constant κ. No formation energy or thermal conductivity was compared.", "properties": {"density": {"bar": "met", "least_change_taken_as_resolved": "10%"}, "Young's modulus": {"bar": "missed, with an error in a change of 20%, against a bar of 13% and 44% for predicting no change", "least_change_taken_as_resolved": "22%"}, "refractive index": {"bar": "missed, with an error in a change of 11%, against a bar of 3.5% and 22% for predicting no change", "least_change_taken_as_resolved": "13%"}, "mean bond length": {"bar": "missed, with an error in a change of 2.7% among films, against a bar of 2% and 22% for predicting no change", "least_change_taken_as_resolved": "4%"}, "mean coordination number": {"bar": "missed, with an error in a change of 13% (15% among films), against a bar of 10% and 69% for predicting no change", "least_change_taken_as_resolved": "17%"}}, "failed": {"Tauc gap, between like materials": "an error in a change of 29%, against a bar of 9% and 24% for predicting no change"}}, "atoms_in_the_cell": {"Ge": 12, "Sb": 14, "Se": 46, "Si": 28}, "density_g_per_cm3": 3.976, "youngs_modulus_gpa": 19.766, "mean_coordination": 2.96, "mean_bond_length_angstrom": 2.445, "formation_energy_ev_per_atom": -0.173, "bulk_modulus_gpa": 14.851, "shear_modulus_gpa": 7.732, "failures": [], "structure_from_the_learned_potential": {"cubic_cell_side_angstrom": 14.291, "positions_angstrom": {"Ge": [[8.676, 10.482, 10.558], [0.517, 12.304, 3.863], [12.352, 1.398, 3.036], [8.474, 2.231, 4.44], [14.16, 0.37, 1.715], [5.599, 11.509, 5.029], [10.023, 0.619, 3.415], [8.431, 8.04, 5.589], [7.248, 7.044, 11.899], [4.735, 4.916, 12.133], [0.737, 2.927, 7.523], [3.197, 0.556, 0.321]], "Sb": [[14.086, 2.196, 5.069], [7.555, 4.221, 2.947], [3.518, 4.125, 4.69], [12.643, 9.776, 10.409], [11.777, 11.655, 12.412], [0.362, 13.792, 6.109], [13.435, 4.952, 4.374], [3.361, 2.775, 7.228], [1.888, 2.188, 3.058], [0.089, 11.837, 13.778], [0.728, 9.102, 0.042], [10.48, 9.814, 14.188], [3.186, 14.21, 6.522], [12.936, 12.315, 1.924]], "Se": [[11.432, 12.484, 6.004], [0.381, 10.602, 5.599], [7.007, 5.99, 6.197], [1.758, 6.434, 7.416], [9.699, 10.321, 8.288], [6.313, 12.224, 13.206], [9.175, 11.244, 3.221], [5.605, 0.986, 3.563], [1.913, 8.214, 10.453], [8.584, 7.511, 3.121], [10.136, 6.604, 9.315], [2.854, 4.201, 10.902], [10.541, 8.03, 12.246], [6.093, 9.017, 5.118], [7.784, 6.439, 0.031], [4.672, 7.294, 12.762], [14.27, 1.272, 9.066], [6.574, 1.385, 12.714], [8.382, 2.944, 0.885], [3.001, 12.392, 0.783], [4.836, 6.947, 2.384], [6.424, 10.077, 1.371], [12.068, 6.407, 1.034], [8.01, 13.18, 6.24], [12.624, 8.081, 6.512], [0.215, 11.537, 9.718], [1.466, 7.581, 3.828], [9.883, 13.933, 9.293], [3.528, 10.66, 8.12], [12.263, 9.163, 3.182], [6.667, 4.788, 10.892], [12.674, 1.371, 12.298], [12.029, 3.134, 1.407], [6.071, 13.271, 9.322], [13.943, 6.195, 12.243], [9.918, 4.38, 4.263], [0.969, 3.525, 14.119], [8.04, 2.457, 6.749], [10.597, 4.412, 12.497], [2.501, 0.523, 12.256], [3.55, 11.401, 11.503], [3.604, 10.614, 3.882], [4.677, 4.166, 0.1], [6.495, 9.533, 9.901], [10.832, 3.159, 8.853], [9.647, 13.956, 13.948]], "Si": [[6.91, 11.743, 2.882], [12.594, 8.679, 0.957], [6.539, 8.419, 2.926], [9.752, 12.436, 7.576], [8.661, 0.717, 1.448], [5.593, 6.26, 0.359], [13.515, 4.835, 10.331], [1.743, 2.634, 12.166], [11.684, 6.292, 13.13], [13.926, 8.682, 4.694], [9.644, 12.931, 4.662], [8.131, 12.873, 10.362], [8.71, 4.595, 6.284], [14.081, 2.579, 10.943], [6.607, 13.935, 1.921], [2.775, 12.507, 3.033], [10.534, 5.101, 7.617], [12.579, 5.775, 6.65], [11.205, 4.846, 10.326], [5.056, 11.252, 9.75], [5.494, 14.188, 14.143], [14.289, 5.143, 8.12], [13.53, 2.012, 0.065], [2.182, 10.453, 9.946], [3.418, 0.272, 3.989], [1.499, 5.703, 5.212], [7.82, 13.8, 12.496], [0.126, 8.518, 11.852]]}}, "structure_relaxed_by_dft": {"cubic_cell_side_angstrom": 14.295, "positions_angstrom": {"Ge": [[8.599, 10.525, 10.623], [0.459, 12.285, 3.931], [12.419, 0.921, 2.972], [8.574, 2.267, 4.468], [0.903, 0.232, 1.23], [5.514, 11.573, 5.119], [10.004, 0.588, 3.413], [8.385, 8.148, 5.725], [7.325, 7.236, 12.075], [4.91, 4.982, 12.149], [0.872, 2.936, 7.392], [3.081, 0.107, 14.255]], "Sb": [[14.075, 1.95, 5.063], [7.34, 4.05, 2.939], [3.469, 4.165, 4.507], [12.625, 9.937, 10.45], [11.513, 11.707, 12.451], [0.438, 13.644, 6.266], [13.278, 4.706, 4.285], [3.492, 2.787, 7.075], [1.902, 2.116, 3.159], [13.928, 12.172, 14.059], [0.524, 9.427, 0.145], [10.268, 9.756, 14.163], [3.261, 14.208, 6.508], [12.557, 12.508, 2.36]], "Se": [[11.405, 12.545, 6.051], [0.228, 10.479, 5.564], [6.969, 6.079, 6.439], [1.71, 6.503, 7.19], [9.718, 10.381, 8.392], [6.352, 12.251, 13.291], [9.095, 11.291, 3.225], [5.585, 1.007, 3.575], [1.791, 8.332, 10.476], [8.529, 7.576, 3.272], [10.241, 6.577, 9.295], [3.144, 4.213, 10.778], [10.561, 8.02, 12.206], [6.025, 9.075, 5.252], [7.842, 6.502, 0.182], [4.731, 7.34, 12.842], [0.099, 1.296, 8.976], [6.457, 1.405, 12.716], [8.473, 2.957, 0.929], [3.177, 12.036, 0.743], [4.787, 6.996, 2.437], [6.346, 10.094, 1.488], [12.051, 6.395, 1.034], [7.959, 13.16, 6.275], [12.522, 7.906, 6.423], [0.24, 11.779, 10.256], [1.264, 7.478, 3.603], [9.827, 13.997, 9.331], [3.396, 10.771, 8.172], [12.076, 9.217, 3.17], [6.881, 4.995, 10.951], [12.935, 1.378, 12.188], [12.229, 2.614, 1.247], [6.036, 13.323, 9.338], [14.001, 6.272, 12.243], [9.722, 4.503, 4.213], [1.232, 3.56, 13.947], [8.011, 2.476, 6.762], [10.718, 4.379, 12.468], [2.697, 0.487, 11.879], [3.652, 11.376, 11.592], [3.488, 10.593, 4.02], [4.784, 4.192, 0.12], [6.475, 9.565, 9.788], [10.841, 3.109, 8.88], [9.644, 14.1, 13.91]], "Si": [[6.822, 11.787, 2.964], [12.427, 8.695, 0.97], [6.488, 8.461, 3.062], [9.72, 12.481, 7.627], [8.603, 0.711, 1.469], [5.636, 6.308, 0.456], [13.644, 4.89, 10.275], [1.976, 2.646, 11.984], [11.739, 6.292, 13.113], [13.784, 8.59, 4.602], [9.598, 12.944, 4.695], [8.081, 12.914, 10.372], [8.637, 4.644, 6.327], [14.285, 2.63, 10.82], [6.537, 13.943, 1.936], [2.699, 12.402, 2.971], [10.545, 5.023, 7.611], [12.572, 5.606, 6.593], [11.325, 4.818, 10.299], [5.036, 11.287, 9.737], [5.473, 14.206, 14.18], [0.082, 5.119, 8.02], [13.945, 1.884, 14.215], [2.158, 10.57, 10.087], [3.436, 0.155, 3.952], [1.356, 5.65, 5.028], [7.794, 13.861, 12.503], [0.034, 8.64, 11.919]]}}, "run_times": ["melt and quench on a learned NEP in LAMMPS, and an anneal on PET-MAD-S 1.6, 6 runs (100 atoms): 1,053 to 1,979 s each on 4 vCPUs (AMD EPYC).", "r²SCAN+rVV10 relaxation in VASP, 6 runs (100 atoms): 383 to 1,017 s each on 16 vCPUs (AMD EPYC, Intel Xeon).", "r²SCAN response to a field in VASP, 4 runs (100 atoms): 1,202 to 2,146 s each on 16 vCPUs (AMD EPYC, Intel Xeon).", "r²SCAN+rVV10 force constants in VASP, 4 runs (100 atoms): 483 to 717 s each on 16 vCPUs (AMD EPYC, Intel Xeon).", "r²SCAN+rVV10 elastic constants in VASP, 6 runs (100 atoms): 581 to 795 s each on 16 vCPUs (AMD EPYC, Intel Xeon).", "HSE06 levels in VASP, 4 runs (100 atoms): 125 to 184 s each on 16 vCPUs (AMD EPYC, Intel Xeon).", "r²SCAN optical spectrum in VASP, 4 runs (100 atoms): 342 to 605 s each on 16 vCPUs (AMD EPYC, Intel Xeon)."]}